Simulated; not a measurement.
{"formula": "La6CoSn2S14", "space_group": "P3", "property": "Mössbauer parameters", "of": {"nucleus": "119Sn"}, "method": {"name": "r²SCAN", "program": "dft", "known_error": "In our tests its isomer shifts missed 27 measured ones by 0.12 mm/s on average, and its splittings were typically a quarter off, and too large for tin(II)."}, "notes": ["The parameters are for atoms at rest. Velocities are for the γ ray of 23.87 keV. The splitting has the sign of eQVzz, for the excited level's tabulated quadrupole moment Q of −132 mb (Stone, IAEA, INDC(NDS)-0833, 2021). A site's number counts its element's sites in the structure's order.", "The hyperfine field rests on the calculated magnetic order, leaves out its orbital and dipolar parts, and isn't given as a value. At Sb in Pd₂MnSb it was 15% too large (Phys. Rev. C 13, OSTI 7362589).", "The isomer shift is against CaSnO₃ or SnO₂, from the density at the nucleus by a straight line that is fitted to the measured shifts of 27 sites. How well it ranks similar crystals hasn't been tested.", "Spin–orbit coupling is left out, which can move the gradients at and beside Sn. In our tests it moved some heavy elements' by next to nothing, and Bi's in Bi₂Se₃ by over half.", "The gradients are those of the magnetic state, whose order, uneven filling of the orbitals or slight distortion can give a site a gradient or an asymmetry that the structure's symmetry forbids.", "The remaining notes are on the crystal's structure and ground state.", "r²SCAN can choose the wrong magnetic order, or give one to a crystal that really has none."], "caution": "The crystal's structure or ground state is in some doubt; see the notes after the results.", "values": {"sites": {"Sn1": {"isomer_shift_mm_per_s": 1.31, "quadrupole_splitting_mm_per_s": 0.31, "Vzz_1e21_V_per_m2": -3.78, "asymmetry": 0, "Vzz_axis": "along c (towards a neighbouring S)", "contact_hyperfine_field_T": null}, "Sn2": {"isomer_shift_mm_per_s": 1.31, "quadrupole_splitting_mm_per_s": 0.29, "Vzz_1e21_V_per_m2": -3.46, "asymmetry": 0, "Vzz_axis": "along c (towards a neighbouring S)", "contact_hyperfine_field_T": null}}, "mean_isomer_shift_mm_per_s": 1.31}, "structure": {"cell": {"a": 10.321, "c": 6.061}, "sites": [["La", "3d", 0.1334, 0.3561, 0], ["La", "3d", 0.3547, 0.2197, 0.5015], ["Co", "1a", 0, 0, 0.7809], ["Sn", "1b", "1/3", "2/3", 0.4277], ["Sn", "1c", "2/3", "1/3", 0.9226], ["S", "1b", "1/3", "2/3", 0.8155], ["S", "1c", "2/3", "1/3", 0.3107], ["S", "3d", 0.0935, 0.2397, 0.5509], ["S", "3d", 0.0911, 0.5768, 0.2638], ["S", "3d", 0.2421, 0.1507, 0.0113], ["S", "3d", 0.5173, 0.091, 0.7582]], "relaxed_in": "r²SCAN", "starting_structure": "a guess, made by putting other elements into a known structure and scaling its cell"}, "ground_state": {"method": "r²SCAN", "program": "dft", "energy_above_hull_meV_per_atom": 11, "magnetic_order": "ferromagnetic", "kind_of_order_is_decided_in_this_method": false}, "notes_on_the_results": {"notes": ["At Sn1 the calculation gives a contact hyperfine field of +0.7 T, counted as positive along the crystal's net spin moment.", "At Sn2 the calculation gives a contact hyperfine field of +1.5 T, counted as positive along the crystal's net spin moment.", "By Löwdin's projections, Sn1's valence shell holds 1.14 s and 1.99 p electrons, of which the p orbital along the axis of Vzz holds 0.67 electrons, and the two across it 0.66 each on average; Sn2's valence shell holds 1.14 s and 2.00 p electrons, of which the p orbital along the axis of Vzz holds 0.68 electrons, and the two across it 0.66 each on average. These counts move charge from anions to cations, so they compare only between sites with like neighbours, and to about 0.03 electron. In our tests an imbalance of under 0.2 electron followed the gradient poorly. In a few test crystals an s electron was worth about +3.6 mm/s of shift, and a p electron −0.4.", "The remaining notes are on the crystal's structure and ground state.", "The magnetic order is undecided, since the lowest states are too close to rank with confidence.", "Without a U, the gap in r²SCAN of a compound with moments on an open d shell can be several times too narrow."]}, "run_times": {"this_property": ["r²SCAN single point with electric field gradients (23 atoms, 72 k-points, spin-polarised): 60 s on 16 vCPUs (Intel Xeon).", "r²SCAN single point (23 atoms, 72 k-points, spin-polarised): 32 s on 16 vCPUs (AMD EPYC).", "Together these used 25 vCPU-minutes."]}}